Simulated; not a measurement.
{"formula": "La3Ag9Au2", "space_group": "Immm", "property": "relaxed structure and formation energy", "method": {"name": "r²SCAN", "program": "dft", "known_error": "On alloys and other crystals with few anions or none in our tests, it missed measured formation enthalpies by 0.05 eV per atom and volumes by 1.5% on average. Its competing phases and elements may have used any of our builds. Put on one zero, their energies agreed within 0.13 meV per atom in nine of ten, but about one magnetic run in fifty ended in another state."}, "notes": ["A learned potential took the relaxation's first steps, and DFT finished it. No distortion of lower symmetry was looked for, except any that an order of spins or orbitals brings, so the crystal may be unstable against one.", "The values with spin–orbit coupling rest on a further run, with no atom moved. All the others leave it out.", "The hull is built from a list of measured and predicted phases of these elements, in the same method. Most of those were relaxed by a learned potential and then loosely by DFT, which in a few left the potential's cell as it was.", "In our tests the cohesive energies of 22 transition metals missed by 0.4 eV per atom on average, and a compound carries its elements' errors in proportion.", "The states at the Fermi level are averaged over about 0.1 eV.", "A label such as La1 counts that element's sites, in the structure's order.", "The formation energy is relative to double hcp La, fcc Ag and fcc Au.", "Our list of phases has no other structure of this formula, so none was compared."], "structure": {"cell": {"a": 4.669, "b": 9.603, "c": 13.78}, "sites": [["La", "2a", 0, 0, 0], ["La", "4i", 0, 0, 0.3163], ["Ag", "2d", 0.5, 0, 0.5], ["Ag", "8l", 0, 0.2756, 0.1236], ["Ag", "8l", 0, 0.3578, 0.3192], ["Au", "4h", 0, 0.2179, 0.5]], "relaxed_in": "r²SCAN", "before_relaxation": {"source": "a calculated one from the Alexandria database", "space_group": "Immm", "cell": {"a": 4.726, "b": 9.662, "c": 13.885}, "sites": [["La", "2a", 0, 0, 0], ["La", "4i", 0, 0, 0.3172], ["Ag", "2d", 0.5, 0, 0.5], ["Ag", "8l", 0, 0.2748, 0.1232], ["Ag", "8l", 0, 0.3575, 0.3183], ["Au", "4h", 0, 0.2183, 0.5]]}}, "values": {"formation_energy_eV_per_atom": -0.303, "energy_above_hull_meV_per_atom": 54, "cohesive_energy_eV_per_atom": 3.48, "band_gap_eV": 0.0, "states_at_fermi_level_per_eV_per_atom": 0.5, "unenhanced_sommerfeld_coefficient_mJ_per_K2_per_mol_of_atoms": 1.19, "density_g_per_cm3": 9.58, "volume_Å3_per_atom": 22.07, "magnetic_order": "none", "formation_energy_with_spin_orbit_eV_per_atom": -0.306, "band_gap_with_spin_orbit_eV": 0.0, "states_at_fermi_level_with_spin_orbit_per_eV_per_atom": 0.5, "dimensions_of_bonding": 3, "is_polar": false, "nearest_neighbours_Å": {"Ag–Ag": 2.73, "Ag–Au": 2.83, "La–Ag": 3.15}, "neighbours": {"La1": "12 Ag (4 at 3.15 and 8 at 3.68 Å) and 4 Au at 3.58 Å", "La2": "14 Ag at 3.28 to 3.75 Å and 2 Au at 3.28 Å", "Ag1": "4 Ag at 2.75 Å, 4 Au at 3.14 Å and 4 La at 3.44 Å [distorted cuboctahedron]", "Ag2": "4 Ag (1 at 2.75, 2 at 2.78 and 1 at 2.81 Å), 2 Au at 2.89 Å and 4 La (1 at 3.15, 2 at 3.28 and 1 at 3.75 Å) [1 more Ag at 3.41 Å]", "Ag3": "4 Ag (1 at 2.73, 2 at 2.78 and 1 at 2.81 Å), 1 Au at 2.83 Å and 5 La (2 at 3.29, 1 at 3.44 and 2 at 3.68 Å) [2 more Ag at 3.66 Å]", "Au": "8 Ag (2 at 2.83, 4 at 2.89 and 2 at 3.14 Å) and 4 La (2 at 3.28 and 2 at 3.58 Å)"}, "lowest_mixture_of_other_formulas": [{"formula": "La14Ag51", "space_group": "P-6", "share_of_atoms": 0.597, "formation_energy_eV_per_atom": -0.253, "structure_is_from": "the Materials Project"}, {"formula": "La3AgAu5", "space_group": "Cmcm", "share_of_atoms": 0.257, "formation_energy_eV_per_atom": -0.803, "structure_is_by_analogy": true}, {"formula": "Ag", "share_of_atoms": 0.146}], "energy_above_that_mixture_meV_per_atom": 54}, "notes_on_the_results": {"notes": ["No lower state came from starting with parallel or opposed spins."]}, "run_times": {"relaxation_and_ground_state": ["The learned potential PET-MAD, first guess at the structure, which DFT may not use (14 atoms): 18 s on 4 vCPUs (AMD EPYC).", "r²SCAN single point, 4 runs (14 atoms): from 12 s (144 k-points, light settings) to 20 s (45 k-points, spin-polarised) on 4 vCPUs (Intel Xeon), summing to 62 s.", "r²SCAN single point, 10 runs: from 9 s (14 atoms, 135 k-points, spin-polarised, light settings) to 81 s (28 atoms, 72 k-points, spin-polarised, light settings) on 16 vCPUs, summing to 4.7 min.", "r²SCAN relaxation, 2 runs (14 atoms): 23 s (135 k-points, 5 steps) and 39 s (288 k-points, 4 steps) on 16 vCPUs.", "r²SCAN single point with band energies (14 atoms, 135 k-points, bands at 148 k-points): 20 s on 16 vCPUs (Intel Xeon).", "r²SCAN single point with density of states (14 atoms, 81 k-points, 648-point k-mesh for the density of states): 12 s on 16 vCPUs (AMD EPYC).", "r²SCAN+SOC single point with density of states (14 atoms, 81 k-points, 648-point k-mesh for the density of states): 2.5 min on 16 vCPUs (Intel Xeon).", "Together these used 2.4 vCPU-hours."]}}